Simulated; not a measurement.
{"formula": "Bi4MgO8", "space_group": "P-1", "property": "relaxed structure and formation energy", "method": {"name": "r²SCAN", "program": "dft", "known_error": "On oxides and halides in our tests, it missed measured formation enthalpies by 0.07 eV per atom and volumes by 1% on average. Its competing phases and elements may have used any of our builds. Put on one zero, their energies agreed within 0.13 meV per atom in nine of ten, but about one magnetic run in fifty ended in another state."}, "notes": ["A learned potential took the relaxation's first steps, and DFT finished it. No distortion of lower symmetry was looked for, except any that an order of spins or orbitals brings, so the crystal may be unstable against one.", "The values with spin–orbit coupling rest on a further run, with no atom moved. All the others leave it out. In our tests on four compounds of Pb, formation energies lay 0.12 eV per atom below measured enthalpies on average without the coupling, and 0.03 below with it.", "The hull is built from a list of measured and predicted phases of these elements, in the same method. Most of those were relaxed by a learned potential and then loosely by DFT, which in a few left the potential's cell as it was.", "Without spin–orbit coupling, which lowers free atoms of Tl, Pb, Bi and Po, the cohesive energy is too high.", "A label such as Bi1 counts that element's sites, in the structure's order.", "The formation energy is relative to rhombohedral Bi, hcp Mg and O₂ molecules.", "The relaxed crystal is itself among the listed phases, one from the Materials Project."], "caution": "Some of these results are doubtful; see the notes after them.", "structure": {"cell": {"a": 6.262, "b": 6.27, "c": 6.454, "alpha": 110.5, "beta": 111.82, "gamma": 104.56}, "sites": [["Bi", "1a", 0, 0, 0], ["Bi", "1f", 0.5, 0, 0.5], ["Bi", "2i", 0.2978, 0.4944, 0.7212], ["Mg", "1c", 0, 0.5, 0], ["O", "2i", 0.0048, 0.6644, 0.7684], ["O", "2i", 0.0466, 0.8475, 0.2528], ["O", "2i", 0.3984, 0.6381, 0.1327], ["O", "2i", 0.4153, 0.1889, 0.2351]], "relaxed_in": "r²SCAN", "before_relaxation": {"source": "a calculated one from the Materials Project", "space_group": "P-1", "cell": {"a": 6.344, "b": 6.376, "c": 6.495, "alpha": 109.96, "beta": 112.3, "gamma": 104.79}, "sites": [["Bi", "1a", 0, 0, 0], ["Bi", "1f", 0.5, 0, 0.5], ["Bi", "2i", 0.2956, 0.4945, 0.7203], ["Mg", "1c", 0, 0.5, 0], ["O", "2i", 0.0014, 0.6631, 0.7619], ["O", "2i", 0.0459, 0.8414, 0.2541], ["O", "2i", 0.402, 0.6409, 0.1388], ["O", "2i", 0.4181, 0.1885, 0.2387]]}}, "values": {"formation_energy_eV_per_atom": -1.381, "energy_above_hull_meV_per_atom": 89, "cohesive_energy_eV_per_atom": 3.96, "band_gap_eV": 1.09, "gap_is_direct": false, "least_direct_gap_eV": 1.23, "density_g_per_cm3": 8.29, "volume_Å3_per_atom": 15.23, "magnetic_order": "none", "formation_energy_with_spin_orbit_eV_per_atom": -1.235, "band_gap_with_spin_orbit_eV": 1.09, "least_direct_gap_with_spin_orbit_eV": 1.21, "dimensions_of_bonding": 3, "is_polar": false, "nearest_neighbours_Å": {"Mg–O": 2.08, "Bi–O": 2.13}, "neighbours": {"Bi1": "6 O (4 at 2.13 and 2 at 2.17 Å) [BiO₆ octahedron, angles 81 to 99°]", "Bi2": "6 O (2 at 2.36, 2 at 2.38 and 2 at 2.39 Å) [BiO₆ octahedron, angles 72 to 108°]", "Bi3": "6 O at 2.17 to 2.73 Å", "Mg": "6 O (2 at 2.08, 2 at 2.10 and 2 at 2.12 Å) [MgO₆ octahedron, angles 83 to 97°]", "O1": "1 Mg at 2.10 Å and 3 Bi (1 at 2.13, 1 at 2.40 and 1 at 2.64 Å)", "O2": "1 Mg at 2.08 Å and 3 Bi (1 at 2.13, 1 at 2.39 and 1 at 2.73 Å)", "O3": "1 Mg at 2.12 Å and 3 Bi (1 at 2.25, 1 at 2.28 and 1 at 2.36 Å)", "O4": "3 Bi (2 at 2.17 and 1 at 2.38 Å)"}, "shortest_distances_of_other_pairs_Å": {"Bi–Mg": 3.03, "Bi–Bi": 3.51}, "lowest_mixture_of_other_formulas": [{"formula": "Bi4O7", "space_group": "P-1", "share_of_atoms": 0.846, "formation_energy_eV_per_atom": -1.197, "structure_is_from": "the Materials Project"}, {"formula": "MgO", "space_group": "Fm-3m", "share_of_atoms": 0.154, "formation_energy_eV_per_atom": -2.973, "structure_is_from": "the Materials Project"}], "energy_above_that_mixture_meV_per_atom": 89}, "notes_on_the_results": {"notes": ["Through their 6 O, Bi1 and Bi2 each share edges with 2 Bi and 2 Mg, and corners with 8 Bi (Bi–O–Bi 105 to 142°). Through its 6 O, Bi3 shares a face with 1 Mg, edges with 2 Bi, and corners with 8 Bi (Bi–O–Bi 105 to 142°) and 2 Mg. Through its 6 O, Mg shares faces with 2 Bi, edges with 4 Bi, and corners with 4 Bi.", "Learned potentials relaxed some other structures of this formula and put them higher, and DFT didn't calculate them, so one may still be lower. The nearest is in space group P1, and is estimated to lie about 20 meV per atom higher.", "No moments survive from a start with parallel spins.", "The band gap is indirect, from a point near k = (0.19, −0.63, 0.16) to a point near k = (−0.49, 0.01, 0.2). The least direct gap lies at a point near k = (−0.54, 0.05, 0.2). Here k is in the reciprocal axes of the conventional cell.", "At its size, the gap in r²SCAN is typically 20 to 40% too narrow, by our tests, and can be under half the real one."]}, "run_times": {"relaxation_and_ground_state": ["The learned potential PET-MAD, first guess at the structure, which DFT may not use (13 atoms): 11 s on 4 vCPUs (Intel Xeon).", "r²SCAN single point, 2 runs (13 atoms): 6 s (4×4×4 k-mesh, spin-polarised) and 7 s (6×6×6 k-mesh) on 16 vCPUs (AMD EPYC).", "r²SCAN single point (13 atoms, 36 k-points): 6 s on 4 vCPUs (AMD EPYC).", "r²SCAN relaxation (13 atoms, 4×4×4 k-mesh, 8 steps): 11 s on 16 vCPUs (AMD EPYC).", "r²SCAN single point with band energies, 3 runs (13 atoms, 4×4×4 k-mesh): from 5 s (bands at 60 k-points) to 15 s (bands at 59 k-points) on 16 vCPUs, summing to 35 s.", "r²SCAN+SOC single point with band energies (13 atoms, 36 k-points, bands at 15 k-points): 11 s on 16 vCPUs (AMD EPYC).", "Together these used 20 vCPU-minutes."]}}